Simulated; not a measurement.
{"formula": "MoO2F", "space_group": "Cm", "property": "orbital make-up of the electronic states", "method": {"name": "r²SCAN+U (U = 2.7 eV on Mo), with Löwdin's projections of the states", "program": "our DFT code", "known_error": "In our tests on eleven compounds of Cr to Ni, VASP's U, which acts on other orbitals than our DFT code's, gave the d states 1 to 9 points more of the valence edge, in one made the lowest empty state another band's, and moved the d states' centre up by up to 0.4 eV and the anion's p down by up to 0.6 in the five where those were compared, while another choice of orbitals often changes a share by 10 to 60% of itself."}, "notes": ["Our DFT code projects the states on free atoms' orbitals, made orthogonal by Löwdin's method, and our own script averages over energy, so counts and shares are approximate.", "A shell's centre is the mean energy of the middle 80% of its filled states, over all its element's atoms, and its marks are the means around their 10% and 90% points. Its count includes its share of the bonds, so a formally empty shell has one too.", "What a shell has below the lowest energy that is counted, as in the 2s bands of N, O and F, is left out, so its count can be short.", "Energies are from the Fermi level, and states are counted down to −12 eV. A shell may have gaps between its marks, so its centre is a mean and needn't be a level. Weight in a distant band can pull a mark far out, and the centre too.", "The U lowers the filled states of the shell that it acts on and raises the empty ones, so these figures depend on its size.", "Densities of states are of both spins, and are converged to about 5%, except beside narrow peaks and in dips. Those at the Fermi level are averaged over about 0.1 eV, so beside a steep edge they take in its tail.", "The rest of the states lies in shells that aren't named, such as most elements' outer s, or in no orbital, as between the atoms. Most metals' empty p shells aren't projected on, so their neighbours' counts and shares take in part of that weight.", "The remaining notes are on the crystal's structure and ground state.", "r²SCAN+U can choose the wrong magnetic order, or give one to a crystal that really has none.", "With a U, an order of the d orbitals can distort a crystal far more than it really does."], "caution": "The crystal's structure or ground state is in some doubt; see the notes after the results.", "values": {"filled_shells": {"Mo 4d": {"electrons_per_atom": 3.5, "centre_eV": -5.42, "lower_mark_eV": -8.1, "upper_mark_eV": -0.9}, "O 2p": {"electrons_per_atom": 4.7, "centre_eV": -4.75, "lower_mark_eV": -7.3, "upper_mark_eV": -2.8}, "F 2p": {"electrons_per_atom": 5.6, "centre_eV": -5.7, "lower_mark_eV": -7.8, "upper_mark_eV": -4.0}}, "states_at_the_fermi_level_per_eV_per_atom": 0.12, "mean_states_per_eV_per_atom_in_ranges_from_the_fermi_level": {"−1.5 to 0 eV": 0.16, "−0.3 to 0 eV": 0.13, "0 to 0.3 eV": 0.14, "0 to 1.5 eV": 0.28}, "shares_at_the_fermi_level_percent": {"Mo 4d": 65, "O 2p": 30, "F 2p": 2, "the rest": 3}, "states_at_the_fermi_level_per_eV_per_atom_of_its_element": {"Mo 4d": 0.32, "O 2p": 0.074, "F 2p": 0.011}}, "structure": {"cell": {"a": 7.854, "b": 7.507, "c": 5.557, "beta": 134.85}, "sites": [["Mo", "2a", 0, 0, 0], ["Mo", "2a", 0.4994, 0, 0.9425], ["O", "2a", 0.2462, 0, 0.4909], ["O", "2a", 0.7399, 0, 0.9691], ["O", "4b", 0.4997, 0.25, 0.9775], ["F", "2a", 0.2679, 0, 0.0083], ["F", "2a", 0.7511, 0, 0.4737]], "relaxed_in": "r²SCAN+U (U = 2.7 eV on Mo)", "starting_structure": "a calculated one from the Alexandria database"}, "ground_state": {"method": "r²SCAN+U", "program": "our DFT code", "energy_above_hull_meV_per_atom": 3, "magnetic_order": "antiferromagnetic"}, "notes_on_the_results": {"notes": ["Within 1.5 eV of the Fermi level the density of states, per eV and atom and averaged over about 0.1 eV, is highest (0.63) at +1.20 eV. Within 1.5 eV of the Fermi level it is lowest (0.075) at −0.95 eV.", "The remaining notes are on the crystal's structure and ground state.", "The crystal's relaxation began in space group Ima2 with 8 atoms in the primitive cell, and didn't keep that symmetry.", "Against the structure on which the magnetic orders were first compared, the lowest one's relaxation shifts atoms by up to 0.11 Å.", "The electrons with a U may settle in several states, and this is the lowest that a search found in this cell.", "The crystal comes out as a metal with its U, which suits insulators: a U favours moments, and an order of charges or orbitals that would open a gap can be missed."]}, "run_times": {"this_property": ["Our DFT code, r²SCAN+U single point with density of states (16 atoms, 245 k-points, 1,296-point k-mesh for the density of states, spin-polarised): 96 s on 16 vCPUs (AMD EPYC)."]}}